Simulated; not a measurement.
{"series": "Responses to fields and strains: GaN with n Zn on cation sites and n Sn on cation sites, in a cell of 48 formula units, stress-free", "what_changes": "the number n", "about": "These values are gathered from the members' own records, and the series may have further members that aren't given here. A pair of members is compared in the methods that have both. The methods disagree on it if two put it in opposite orders, each by more than any stated margin, and it's otherwise too close to tell if one is within that margin. Signs are counted likewise. A percentage is null where the mean size is within the margin. Agreement between methods doesn't show that they're right.", "quantities": [{"quantity": "the wurtzite phase's static permittivity along c", "methods_and_checks": ["DFT, for one domain at 0 K, from structures that the learned potential PET-MAD proposed. Each functional has its own relaxations. Against measurements, the static permittivity of stress-free cells in r²SCAN+rVV10 had errors of +0 to +1% (2 values) in GaN."], "members": [{"member": "n = 0 (Ga48N48)", "r²SCAN+rVV10": 10.54, "r²SCAN": 10.63, "PBEsol": 11.19, "LDA": 10.7, "HSE06": 10.28}, {"member": "n = 2 (Ga44Zn2Sn2N48)", "r²SCAN+rVV10": 10.87, "r²SCAN": 10.96, "PBEsol": 11.59, "LDA": 11.07, "HSE06": 10.56}, {"member": "n = 4 (Ga40Zn4Sn4N48)", "r²SCAN+rVV10": 11.53, "r²SCAN": 11.62, "PBEsol": 12.4, "LDA": 11.82, "HSE06": 11.12}, {"member": "n = 6 (Ga36Zn6Sn6N48)", "note": "Its own record lists a doubt. In PBEsol the wurtzite phase's gap is under 0.6 eV, where a functional's error in the gap can weigh heavily on the responses.", "r²SCAN+rVV10": 11.96, "r²SCAN": 12.06, "PBEsol": 13.09, "LDA": 12.41, "HSE06": 11.4}, {"member": "n = 8 (Ga32Zn8Sn8N48)", "note": "Its own record lists a doubt. In PBEsol and LDA the wurtzite phase's gap is under 0.6 eV, where a functional's error in the gap can weigh heavily on the responses.", "r²SCAN+rVV10": 12.15, "r²SCAN": 12.25, "PBEsol": 13.44, "LDA": 12.69, "HSE06": 11.49}, {"member": "n = 12 (Ga24Zn12Sn12N48)", "note": "Its own record lists a doubt. In r²SCAN+rVV10 and r²SCAN the wurtzite phase's gap is under 0.6 eV, where a functional's error in the gap can weigh heavily on the responses.", "r²SCAN+rVV10": 13.33, "r²SCAN": 13.4, "HSE06": 12.02}], "agreement": {"margin": 0.05, "all methods": {"on_each_member's_sign": {"agree": 6, "disagree": 0}, "on_each_pair's_order": {"agree": 15, "disagree": 0}}, "r²SCAN against r²SCAN+rVV10": {"on_each_member's_sign": {"agree": 6, "disagree": 0}, "on_each_pair's_order": {"agree": 15, "disagree": 0}, "mean_difference": 0.09, "mean_absolute_difference_as_percent_of_the_mean_size": 0.8, "mean_absolute_difference_in_changes_between_members_as_percent_of_their_mean_size": 1.0}, "HSE06 against r²SCAN+rVV10": {"on_each_member's_sign": {"agree": 6, "disagree": 0}, "on_each_pair's_order": {"agree": 15, "disagree": 0}, "mean_difference": -0.585, "mean_absolute_difference_as_percent_of_the_mean_size": 5.0, "mean_absolute_difference_in_changes_between_members_as_percent_of_their_mean_size": 35.4}, "PBEsol against r²SCAN+rVV10": {"on_each_member's_sign": {"agree": 5, "disagree": 0}, "on_each_pair's_order": {"agree": 10, "disagree": 0}, "mean_difference": 0.932, "mean_absolute_difference_as_percent_of_the_mean_size": 8.2, "mean_absolute_difference_in_changes_between_members_as_percent_of_their_mean_size": 39.2}, "LDA against r²SCAN+rVV10": {"on_each_member's_sign": {"agree": 5, "disagree": 0}, "on_each_pair's_order": {"agree": 10, "disagree": 0}, "mean_difference": 0.328, "mean_absolute_difference_as_percent_of_the_mean_size": 2.9, "mean_absolute_difference_in_changes_between_members_as_percent_of_their_mean_size": 23.4}}}, {"quantity": "the wurtzite phase's e33, in C/m²", "methods_and_checks": ["DFT, for one domain at 0 K, from structures that the learned potential PET-MAD proposed. Each functional has its own relaxations. This quantity wasn't checked against measurements in GaN."], "members": [{"member": "n = 0 (Ga48N48)", "r²SCAN+rVV10": 0.79, "r²SCAN": 0.73, "PBEsol": 0.75, "LDA": 0.81, "HSE06": 0.77}, {"member": "n = 2 (Ga44Zn2Sn2N48)", "r²SCAN+rVV10": 0.83, "r²SCAN": 0.77, "PBEsol": 0.79, "LDA": 0.85, "HSE06": 0.81}, {"member": "n = 4 (Ga40Zn4Sn4N48)", "r²SCAN+rVV10": 0.92, "r²SCAN": 0.85, "PBEsol": 0.88, "LDA": 0.95, "HSE06": 0.88}, {"member": "n = 6 (Ga36Zn6Sn6N48)", "note": "Its own record lists a doubt. In PBEsol the wurtzite phase's gap is under 0.6 eV, where a functional's error in the gap can weigh heavily on the responses.", "r²SCAN+rVV10": 0.93, "r²SCAN": 0.85, "PBEsol": 0.88, "LDA": 0.96, "HSE06": 0.88}, {"member": "n = 8 (Ga32Zn8Sn8N48)", "note": "Its own record lists a doubt. In PBEsol and LDA the wurtzite phase's gap is under 0.6 eV, where a functional's error in the gap can weigh heavily on the responses.", "r²SCAN+rVV10": 0.95, "r²SCAN": 0.87, "PBEsol": 0.9, "LDA": 0.97, "HSE06": 0.89}, {"member": "n = 12 (Ga24Zn12Sn12N48)", "note": "Its own record lists a doubt. In r²SCAN+rVV10 and r²SCAN the wurtzite phase's gap is under 0.6 eV, where a functional's error in the gap can weigh heavily on the responses.", "r²SCAN+rVV10": 1.03, "r²SCAN": 0.95, "HSE06": 0.96}], "agreement": {"margin": 0.015, "all methods": {"on_each_member's_sign": {"agree": 6, "disagree": 0}, "on_each_pair's_order": {"agree": 12, "disagree": 0, "too_close_to_tell": 3}}, "r²SCAN against r²SCAN+rVV10": {"on_each_member's_sign": {"agree": 6, "disagree": 0}, "on_each_pair's_order": {"agree": 14, "disagree": 0, "too_close_to_tell": 1}, "mean_difference": -0.0717, "mean_absolute_difference_as_percent_of_the_mean_size": 7.9, "mean_absolute_difference_in_changes_between_members_as_percent_of_their_mean_size": 10.8}, "HSE06 against r²SCAN+rVV10": {"on_each_member's_sign": {"agree": 6, "disagree": 0}, "on_each_pair's_order": {"agree": 12, "disagree": 0, "too_close_to_tell": 3}, "mean_difference": -0.0433, "mean_absolute_difference_as_percent_of_the_mean_size": 4.8, "mean_absolute_difference_in_changes_between_members_as_percent_of_their_mean_size": 24.2}, "PBEsol against r²SCAN+rVV10": {"on_each_member's_sign": {"agree": 5, "disagree": 0}, "on_each_pair's_order": {"agree": 9, "disagree": 0, "too_close_to_tell": 1}, "mean_difference": -0.044, "mean_absolute_difference_as_percent_of_the_mean_size": 5.0, "mean_absolute_difference_in_changes_between_members_as_percent_of_their_mean_size": 7.1}, "LDA against r²SCAN+rVV10": {"on_each_member's_sign": {"agree": 5, "disagree": 0}, "on_each_pair's_order": {"agree": 8, "disagree": 0, "too_close_to_tell": 2}, "mean_difference": 0.024, "mean_absolute_difference_as_percent_of_the_mean_size": 2.7, "mean_absolute_difference_in_changes_between_members_as_percent_of_their_mean_size": 7.1}}}, {"quantity": "the wurtzite phase's d33 with its plane clamped, in pm/V", "methods_and_checks": ["DFT, for one domain at 0 K, from structures that the learned potential PET-MAD proposed. Each functional has its own relaxations. This quantity wasn't checked against measurements in GaN."], "members": [{"member": "n = 0 (Ga48N48)", "r²SCAN+rVV10": 1.96, "r²SCAN": 1.82, "PBEsol": 1.96, "LDA": 1.98, "HSE06": 1.92}, {"member": "n = 2 (Ga44Zn2Sn2N48)", "r²SCAN+rVV10": 2.14, "r²SCAN": 2.0, "PBEsol": 2.15, "LDA": 2.17, "HSE06": 2.09}, {"member": "n = 4 (Ga40Zn4Sn4N48)", "r²SCAN+rVV10": 2.53, "r²SCAN": 2.35, "PBEsol": 2.53, "LDA": 2.55, "HSE06": 2.42}, {"member": "n = 6 (Ga36Zn6Sn6N48)", "note": "Its own record lists a doubt. In PBEsol the wurtzite phase's gap is under 0.6 eV, where a functional's error in the gap can weigh heavily on the responses.", "r²SCAN+rVV10": 2.66, "r²SCAN": 2.46, "PBEsol": 2.66, "LDA": 2.68, "HSE06": 2.52}, {"member": "n = 8 (Ga32Zn8Sn8N48)", "note": "Its own record lists a doubt. In PBEsol and LDA the wurtzite phase's gap is under 0.6 eV, where a functional's error in the gap can weigh heavily on the responses.", "r²SCAN+rVV10": 2.77, "r²SCAN": 2.57, "PBEsol": 2.76, "LDA": 2.79, "HSE06": 2.61}, {"member": "n = 12 (Ga24Zn12Sn12N48)", "note": "Its own record lists a doubt. In r²SCAN+rVV10 and r²SCAN the wurtzite phase's gap is under 0.6 eV, where a functional's error in the gap can weigh heavily on the responses.", "r²SCAN+rVV10": 3.21, "r²SCAN": 2.99, "HSE06": 3.02}], "agreement": {"margin": 0.05, "all methods": {"on_each_member's_sign": {"agree": 6, "disagree": 0}, "on_each_pair's_order": {"agree": 15, "disagree": 0}}, "r²SCAN against r²SCAN+rVV10": {"on_each_member's_sign": {"agree": 6, "disagree": 0}, "on_each_pair's_order": {"agree": 15, "disagree": 0}, "mean_difference": -0.18, "mean_absolute_difference_as_percent_of_the_mean_size": 7.1, "mean_absolute_difference_in_changes_between_members_as_percent_of_their_mean_size": 7.3}, "HSE06 against r²SCAN+rVV10": {"on_each_member's_sign": {"agree": 6, "disagree": 0}, "on_each_pair's_order": {"agree": 15, "disagree": 0}, "mean_difference": -0.115, "mean_absolute_difference_as_percent_of_the_mean_size": 4.5, "mean_absolute_difference_in_changes_between_members_as_percent_of_their_mean_size": 13.4}, "PBEsol against r²SCAN+rVV10": {"on_each_member's_sign": {"agree": 5, "disagree": 0}, "on_each_pair's_order": {"agree": 10, "disagree": 0}, "mean_difference": 0.0, "mean_absolute_difference_as_percent_of_the_mean_size": 0.2, "mean_absolute_difference_in_changes_between_members_as_percent_of_their_mean_size": 1.9}, "LDA against r²SCAN+rVV10": {"on_each_member's_sign": {"agree": 5, "disagree": 0}, "on_each_pair's_order": {"agree": 10, "disagree": 0}, "mean_difference": 0.022, "mean_absolute_difference_as_percent_of_the_mean_size": 0.9, "mean_absolute_difference_in_changes_between_members_as_percent_of_their_mean_size": 0.9}}}, {"quantity": "the wurtzite phase's thickness coupling kt², in %", "methods_and_checks": ["DFT, for one domain at 0 K, from structures that the learned potential PET-MAD proposed. Each functional has its own relaxations. This quantity wasn't checked against measurements in GaN."], "members": [{"member": "n = 0 (Ga48N48)", "r²SCAN+rVV10": 1.6, "r²SCAN": 1.4, "PBEsol": 1.5, "LDA": 1.7, "HSE06": 1.6}, {"member": "n = 2 (Ga44Zn2Sn2N48)", "r²SCAN+rVV10": 1.8, "r²SCAN": 1.6, "PBEsol": 1.6, "LDA": 1.9, "HSE06": 1.8}, {"member": "n = 4 (Ga40Zn4Sn4N48)", "r²SCAN+rVV10": 2.2, "r²SCAN": 1.9, "PBEsol": 2.0, "LDA": 2.3, "HSE06": 2.1}, {"member": "n = 6 (Ga36Zn6Sn6N48)", "note": "Its own record lists a doubt. In PBEsol the wurtzite phase's gap is under 0.6 eV, where a functional's error in the gap can weigh heavily on the responses.", "r²SCAN+rVV10": 2.3, "r²SCAN": 1.9, "PBEsol": 2.0, "LDA": 2.3, "HSE06": 2.1}, {"member": "n = 8 (Ga32Zn8Sn8N48)", "note": "Its own record lists a doubt. In PBEsol and LDA the wurtzite phase's gap is under 0.6 eV, where a functional's error in the gap can weigh heavily on the responses.", "r²SCAN+rVV10": 2.4, "r²SCAN": 2.0, "PBEsol": 2.0, "LDA": 2.4, "HSE06": 2.2}, {"member": "n = 12 (Ga24Zn12Sn12N48)", "note": "Its own record lists a doubt. In r²SCAN+rVV10 and r²SCAN the wurtzite phase's gap is under 0.6 eV, where a functional's error in the gap can weigh heavily on the responses.", "r²SCAN+rVV10": 2.7, "r²SCAN": 2.3, "HSE06": 2.7}], "agreement": {"margin": 0.15, "all methods": {"on_each_member's_sign": {"agree": 6, "disagree": 0}, "on_each_pair's_order": {"agree": 11, "disagree": 0, "too_close_to_tell": 4}}, "r²SCAN against r²SCAN+rVV10": {"on_each_member's_sign": {"agree": 6, "disagree": 0}, "on_each_pair's_order": {"agree": 12, "disagree": 0, "too_close_to_tell": 3}, "mean_difference": -0.317, "mean_absolute_difference_as_percent_of_the_mean_size": 14.6, "mean_absolute_difference_in_changes_between_members_as_percent_of_their_mean_size": 23.0}, "HSE06 against r²SCAN+rVV10": {"on_each_member's_sign": {"agree": 6, "disagree": 0}, "on_each_pair's_order": {"agree": 12, "disagree": 0, "too_close_to_tell": 3}, "mean_difference": -0.0833, "mean_absolute_difference_as_percent_of_the_mean_size": 3.8, "mean_absolute_difference_in_changes_between_members_as_percent_of_their_mean_size": 23.0}, "PBEsol against r²SCAN+rVV10": {"on_each_member's_sign": {"agree": 5, "disagree": 0}, "on_each_pair's_order": {"agree": 6, "disagree": 0, "too_close_to_tell": 4}, "mean_difference": -0.24, "mean_absolute_difference_as_percent_of_the_mean_size": 11.7, "mean_absolute_difference_in_changes_between_members_as_percent_of_their_mean_size": 33.3}, "LDA against r²SCAN+rVV10": {"on_each_member's_sign": {"agree": 5, "disagree": 0}, "on_each_pair's_order": {"agree": 7, "disagree": 0, "too_close_to_tell": 3}, "mean_difference": 0.06, "mean_absolute_difference_as_percent_of_the_mean_size": 2.9, "mean_absolute_difference_in_changes_between_members_as_percent_of_their_mean_size": 14.3}}}, {"quantity": "the wurtzite phase's C33, in GPa", "methods_and_checks": ["DFT, for one domain at 0 K, from structures that the learned potential PET-MAD proposed. Each functional has its own relaxations. Against measurements, the stiffness of stress-free cells in r²SCAN+rVV10 had errors of −2 to +5% (5 values) in GaN."], "members": [{"member": "n = 0 (Ga48N48)", "r²SCAN+rVV10": 404.0, "r²SCAN": 399.0, "PBEsol": 382.0, "LDA": 409.0, "HSE06": 401.0}, {"member": "n = 2 (Ga44Zn2Sn2N48)", "r²SCAN+rVV10": 389.0, "r²SCAN": 384.0, "PBEsol": 368.0, "LDA": 394.0, "HSE06": 386.0}, {"member": "n = 4 (Ga40Zn4Sn4N48)", "r²SCAN+rVV10": 366.0, "r²SCAN": 361.0, "PBEsol": 347.0, "LDA": 372.0, "HSE06": 363.0}, {"member": "n = 6 (Ga36Zn6Sn6N48)", "note": "Its own record lists a doubt. In PBEsol the wurtzite phase's gap is under 0.6 eV, where a functional's error in the gap can weigh heavily on the responses.", "r²SCAN+rVV10": 351.0, "r²SCAN": 346.0, "PBEsol": 333.0, "LDA": 358.0, "HSE06": 348.0}, {"member": "n = 8 (Ga32Zn8Sn8N48)", "note": "Its own record lists a doubt. In PBEsol and LDA the wurtzite phase's gap is under 0.6 eV, where a functional's error in the gap can weigh heavily on the responses.", "r²SCAN+rVV10": 342.0, "r²SCAN": 338.0, "PBEsol": 325.0, "LDA": 349.0, "HSE06": 340.0}, {"member": "n = 12 (Ga24Zn12Sn12N48)", "note": "Its own record lists a doubt. In r²SCAN+rVV10 and r²SCAN the wurtzite phase's gap is under 0.6 eV, where a functional's error in the gap can weigh heavily on the responses.", "r²SCAN+rVV10": 320.0, "r²SCAN": 316.0, "HSE06": 318.0}], "agreement": {"margin": 1.5, "all methods": {"on_each_member's_sign": {"agree": 6, "disagree": 0}, "on_each_pair's_order": {"agree": 15, "disagree": 0}}, "r²SCAN against r²SCAN+rVV10": {"on_each_member's_sign": {"agree": 6, "disagree": 0}, "on_each_pair's_order": {"agree": 15, "disagree": 0}, "mean_difference": -4.67, "mean_absolute_difference_as_percent_of_the_mean_size": 1.3, "mean_absolute_difference_in_changes_between_members_as_percent_of_their_mean_size": 1.4}, "HSE06 against r²SCAN+rVV10": {"on_each_member's_sign": {"agree": 6, "disagree": 0}, "on_each_pair's_order": {"agree": 15, "disagree": 0}, "mean_difference": -2.67, "mean_absolute_difference_as_percent_of_the_mean_size": 0.7, "mean_absolute_difference_in_changes_between_members_as_percent_of_their_mean_size": 1.4}, "PBEsol against r²SCAN+rVV10": {"on_each_member's_sign": {"agree": 5, "disagree": 0}, "on_each_pair's_order": {"agree": 10, "disagree": 0}, "mean_difference": -19.4, "mean_absolute_difference_as_percent_of_the_mean_size": 5.2, "mean_absolute_difference_in_changes_between_members_as_percent_of_their_mean_size": 8.0}, "LDA against r²SCAN+rVV10": {"on_each_member's_sign": {"agree": 5, "disagree": 0}, "on_each_pair's_order": {"agree": 10, "disagree": 0}, "mean_difference": 6.0, "mean_absolute_difference_as_percent_of_the_mean_size": 1.6, "mean_absolute_difference_in_changes_between_members_as_percent_of_their_mean_size": 3.7}}}]}